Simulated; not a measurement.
{"formula": "Ca2AgAuBi2", "space_group": "Pm", "property": "orbital make-up of the electronic states", "method": {"name": "r²SCAN+rVV10, with Löwdin's projections of the states", "program": "our DFT code", "known_error": "In our tests on 61 crystals, our DFT code and VASP agreed within 0.05 eV on a centre and 1 point on a share nine times in ten, but another choice of orbitals often changes a share by 10 to 60% of itself, and typically moves a centre by 0.1 eV, or by 0.3 for an early metal's d and 0.7 for a metal's p."}, "notes": ["Our DFT code projects the states on free atoms' orbitals, made orthogonal by Löwdin's method, and our own script averages over energy, so counts and shares are approximate.", "A shell's centre is the mean energy of the middle 80% of its filled states, over all its element's atoms, and its marks are the means around their 10% and 90% points. Its count includes its share of the bonds, so a formally empty shell has one too.", "Energies are from the Fermi level, and states are counted down to −12 eV, or −17 for Bi 6s and Bi 6p. A shell may have gaps between its marks, so its centre is a mean and needn't be a level. Weight in a distant band can pull a mark far out, and the centre too.", "Densities of states are of both spins, and are converged to about 5%, except beside narrow peaks and in dips. Those at the Fermi level are averaged over about 0.1 eV, so beside a steep edge they take in its tail.", "The rest of the states lies in shells that aren't named, such as most elements' outer s, or in no orbital, as between the atoms. Most metals' empty p shells aren't projected on, so their neighbours' counts and shares take in part of that weight.", "The empty d shell of Ca is projected on for the shares, and not for the counts.", "The d shell of Ca is wide enough to take in part of the neighbours' states, so its weight at the Fermi level can be too high.", "These states are calculated without spin–orbit coupling, which would split Au 5d and Bi 6p."], "caution": "The crystal's structure or ground state is in some doubt; see the notes after the results.", "values": {"filled_shells": {"Ag 4d": {"electrons_per_atom": 9.9, "centre_eV": -5.73, "lower_mark_eV": -6.0, "upper_mark_eV": -5.1}, "Au 5d": {"electrons_per_atom": 9.8, "centre_eV": -5.27, "lower_mark_eV": -5.8, "upper_mark_eV": -4.3}, "Bi 6s": {"electrons_per_atom": 1.8, "centre_eV": -11.54, "lower_mark_eV": -11.8, "upper_mark_eV": -7.9}, "Bi 6p": {"electrons_per_atom": 4.3, "centre_eV": -2.85, "lower_mark_eV": -5.8, "upper_mark_eV": -1.3}}, "states_at_the_fermi_level_per_eV_per_atom": 0.035, "mean_states_per_eV_per_atom_in_ranges_from_the_fermi_level": {"−1.5 to 0 eV": 0.21, "−0.3 to 0 eV": 0.037, "0 to 0.3 eV": 0.095, "0 to 1.5 eV": 0.38}, "shares_at_the_fermi_level_percent": {"Bi 6p": 42, "Ca 3d": 21, "Bi 6s": 3, "Au 5d": 3, "Ag 4d": 2, "the rest": 28}, "states_at_the_fermi_level_per_eV_per_atom_of_its_element": {"Ca 3d": 0.022, "Ag 4d": 0.004, "Au 5d": 0.006, "Bi 6s": 0.004, "Bi 6p": 0.044}}, "structure": {"cell": {"a": 8.425, "b": 4.862, "c": 16.125, "beta": 100.03}, "sites": [["Ca", "1a", 0, 0, 0], ["Ca", "1a", 0.2477, 0, 0.7498], ["Ca", "1a", 0.4959, 0, 0.4986], ["Ca", "1a", 0.7493, 0, 0.2499], ["Ca", "1b", 0.0051, 0.5, 0.5028], ["Ca", "1b", 0.2524, 0.5, 0.252], ["Ca", "1b", 0.5013, 0.5, 0.9994], ["Ca", "1b", 0.7543, 0.5, 0.7513], ["Ag", "1a", 0.0636, 0, 0.1881], ["Ag", "1a", 0.563, 0, 0.6878], ["Ag", "1a", 0.8134, 0, 0.4387], ["Ag", "1b", 0.5625, 0.5, 0.1873], ["Au", "1a", 0.3121, 0, 0.9365], ["Au", "1b", 0.0639, 0.5, 0.6892], ["Au", "1b", 0.3121, 0.5, 0.4381], ["Au", "1b", 0.8138, 0.5, 0.9371], ["Bi", "1a", 0.1236, 0, 0.3752], ["Bi", "1a", 0.3753, 0, 0.1254], ["Bi", "1a", 0.6252, 0, 0.8749], ["Bi", "1a", 0.8744, 0, 0.6255], ["Bi", "1b", 0.1264, 0.5, 0.8759], ["Bi", "1b", 0.3775, 0.5, 0.6263], ["Bi", "1b", 0.6273, 0.5, 0.3756], ["Bi", "1b", 0.8762, 0.5, 0.126]], "relaxed_in": "r²SCAN+rVV10", "starting_structure": "a calculated one from the Open Quantum Materials Database"}, "ground_state": {"method": "r²SCAN+rVV10", "program": "our DFT code", "energy_above_hull_meV_per_atom": 18, "magnetic_order": "none"}, "notes_on_the_results": {"notes": ["Within 1.5 eV of the Fermi level the density of states, per eV and atom and averaged over about 0.1 eV, is highest (0.72) at the lower end of that range. Within 1.5 eV of the Fermi level it is lowest (0.025) at −0.05 eV.", "The remaining notes are on the crystal's structure and ground state.", "The ground state's bands, in r²SCAN+rVV10, touch or overlap only slightly, and that functional can close a real gap.", "Spin–orbit coupling takes the ground state's density of states at the Fermi level from 0.03 to 0.08 per eV per atom."]}, "run_times": {"this_property": ["Our DFT code, r²SCAN+rVV10 single point with density of states, 2 runs (24 atoms, 105 k-points, 560-point k-mesh for the density of states): 10 to 11 min each on 16 vCPUs (Intel Xeon).", "Of these, the runs added for the analysis of the shells (methods run: r²SCAN+rVV10) used 2.7 vCPU-hours.", "Of these, the runs added for the analysis of the Fermi level (methods run: r²SCAN+rVV10) used 2.9 vCPU-hours.", "A calculation may also rest on runs that weren't added for it."]}}